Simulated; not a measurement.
{"title": "Diffusion of O through CoSi, as an interstitial", "series": ["Light impurities in CoSi, between the sites", "O in silicides, between the sites"], "method": "Plane-wave PAW DFT in VASP 6.6.1, in a neutral periodic cell of the ideal crystal, of fixed size, with no spin–orbit coupling. The supercells have no spin, though PBEsol tested the guest's main structures for a moment. The learned potentials PET-MAD-S 1.6 and PET-OMAD-S 1.0 proposed structures and shaped the optimiser's steps, and give none of the values. r²SCAN relaxed them with quicker settings: a coarse 2×2×2 k-mesh, a smearing of 0.2 eV, a cutoff of 400 eV, and softer PAW datasets, some with fewer semicore shells. Those also gave the guest's force constants, by central differences with the host held still. Its final energies are single points at 500 eV, with the recommended or harder datasets, on a 5×5×5 mesh in the coarse mesh's density (Harris's energy), extrapolated from a smearing of 0.1 eV to none. For those each structure was given any symmetry that it had within 0.1 Å, and stretched to those datasets' lattice, which was relaxed at 800 eV. r²SCAN+rVV10, PBEsol and RPBE gave single points at those structures on the coarse mesh, stretched to each one's own lattice (for r²SCAN+rVV10 only to first order, by the pressure), and take r²SCAN's correction for the mesh and its force constants. Each relaxed its own gases and elements.", "search": "Between them the potentials found 13 forms and tried 96 paths. r²SCAN's runs on those that could matter numbered 15 for single points, 1 for relaxations and 4 for searches for saddles. Each new saddle that converged was followed down to its ends. Twenty random cases were searched again, harder and from another seed but with the same potentials. They gave no path that was over 0.02 eV (1%) lower. The guest may push out a host atom that stays near, but the crystal has no other defect. In a real film, grain boundaries are often much faster than the lattice.", "definitions": "A migration barrier is the highest saddle of the lowest path found on which the guest can travel without end in those directions, over its lowest form. Directions are on the conventional cell's three axes. The diffusivity is a lone interstitial's, from harmonic transition-state theory for each hop found, summed over the crystal's network of them. It counts only the guest's own vibrations, and leaves out the host's, tunnelling, recrossing, expansion, melting and changes of phase. The theory fails where a barrier is under a few kT, and an error of 0.1 eV is 0.75 decades at 400 °C. The activation energy and D₀ are those of the tangent to ln D against 1/kT. The permeability is the interstitials' steady flux times a film's thickness, with 1 bar of each named gas on one side and no guest on the other. It assumes a dilute solution, surfaces in equilibrium with the gases, and that no compound of the guest forms, so under a reactive gas it's only a coefficient, to be scaled down to the guest's real activity. A relaxation volume is the defect's swelling of the crystal at a fixed shape: the rise in the cell's pressure times its volume, over the bulk modulus for an even scaling of the perfect crystal. A free crystal's can differ much where the crystal is anisotropic or its atoms shift under pressure, and a small one even in sign. The strain energy is roughly what the even swelling would release, and hasn't been taken off.", "known_errors": "The main method was set against measurements of B, C, N or O in compounds: 1 of its activation energies was off by 8% (0.17 eV too high). That had too few cases for a verdict. Any other quantity here is unchecked. In tests, a still finer mesh moved barriers by up to 0.04 eV (3%) in eight cases, harder datasets at 600 eV by up to 0.01 eV (1%) in six, and a self-consistent density by as much in five. The fine mesh's own correction can be 0.2 eV (about 10%), so the path that the coarse one chose may not be quite the lowest. The cell's size wasn't tested. Relaxation volumes come from the coarse mesh, and were up to 12% off for five interstitials, and probably about 20% for copper's vacancy, though one doubtful test gave 50%. A hop that seemed to lie well under the highest had only one single point, which can miss its top.", "host": {"name": "CoSi", "structure": "FeSi type", "space_group": "P2_13 (198)", "r²SCAN lattice constants, Å": [4.384, 4.384, 4.384], "r²SCAN bulk modulus, under a uniform stretch with no relaxation, GPa": 252, "supercell": "128 sites, about 12 Å or more from their images", "formation energy, eV per atom": {"r²SCAN": -0.51, "r²SCAN+rVV10": -0.53, "PBEsol": -0.74, "RPBE": -0.56}, "r²SCAN mean Bader charges, e": {"Co": -0.54, "Si": 0.54}}, "values": {"migration barrier in all three dimensions, eV": {"static": {"r²SCAN": 1.08, "r²SCAN+rVV10": 1.08, "PBEsol": 0.94, "RPBE": 0.88}, "with zero-point energies": {"r²SCAN": 1.04, "r²SCAN+rVV10": 1.04, "PBEsol": 0.91, "RPBE": 0.85}}, "agreement": "r²SCAN, r²SCAN+rVV10, PBEsol and RPBE put the lowest static barrier from 0.88 to 1.08 eV, a spread of 19% of r²SCAN's value.", "diffusivity": {"log₁₀ D, with D in m²/s": {"100 °C": {"r²SCAN": -21.0, "r²SCAN+rVV10": -21.0, "PBEsol": -19.1, "RPBE": -18.5}, "400 °C": {"r²SCAN": -14.6, "r²SCAN+rVV10": -14.6, "PBEsol": -13.6, "RPBE": -13.2}, "800 °C": {"r²SCAN": -11.6, "r²SCAN+rVV10": -11.6, "PBEsol": -11.0, "RPBE": -10.7}}, "activation energy at 400 °C, eV": {"r²SCAN": 1.07, "r²SCAN+rVV10": 1.06, "PBEsol": 0.93, "RPBE": 0.88}, "log₁₀ D₀ at 400 °C, with D₀ in m²/s": {"r²SCAN": -6.6, "r²SCAN+rVV10": -6.6, "PBEsol": -6.6, "RPBE": -6.6}}, "log₁₀ of the permeability, in atoms m⁻¹ s⁻¹": {"under O₂": {"100 °C": {"r²SCAN": -13.9, "r²SCAN+rVV10": -13.0, "PBEsol": -11.4, "RPBE": -15.1}, "400 °C": {"r²SCAN": 0.1, "r²SCAN+rVV10": 0.6, "PBEsol": 1.5, "RPBE": -0.6}, "800 °C": {"r²SCAN": 6.6, "r²SCAN+rVV10": 7.0, "PBEsol": 7.5, "RPBE": 6.2}}, "under H₂O and H₂": {"100 °C": {"r²SCAN": -42.2, "r²SCAN+rVV10": -41.2, "PBEsol": -41.7, "RPBE": -41.9}, "400 °C": {"r²SCAN": -14.4, "r²SCAN+rVV10": -13.9, "PBEsol": -14.2, "RPBE": -14.3}, "800 °C": {"r²SCAN": -1.4, "r²SCAN+rVV10": -1.1, "PBEsol": -1.2, "RPBE": -1.3}}}}, "the lowest form, in r²SCAN": {"form": "The guest lies 1.38 Å from the nearest site, which is one of Si.", "guest's nearest atoms' distances, Å": {"Si": [1.7, 1.72], "Co": [1.83, 1.87]}, "guest's Bader charge, e": -1.56, "guest's Bader volume, Å³": 8.4, "quanta of the guest's vibrations, meV": [66, 81, 84], "relaxation volume, Å³": 11.5, "strain energy of the fixed cell, eV": 0.08, "atoms around the guest (x y z from it, Å)": "Si -1.12 -0.74 -1.04; Si 0.41 1.67 0.00; Co 1.57 -0.94 0.07; Co -0.94 0.15 1.61; Co -1.87 1.56 -0.90; Si 1.37 0.10 -2.24; Si 1.37 0.07 2.27; Si 0.51 -2.94 0.01; Co 0.47 -2.04 -2.15; Si -1.71 -2.08 1.43; Co 0.47 -2.04 2.28; Co 2.62 1.43 -0.85; Co -3.04 -0.73 0.11; Co -0.83 0.16 -3.06; Si -1.71 2.31 1.40; Co 0.46 2.36 -2.14; Co 0.46 2.31 2.23; Co -1.73 -2.92 -0.83"}, "the highest saddle for travel in all three dimensions, in r²SCAN": {"on a hop in which": "the guest moves 1.03 Å", "form": "The guest lies 1.24 Å from the nearest site, which is one of Si.", "guest's nearest atoms' distances, Å": {"Si": [1.65, 1.78], "Co": [1.82]}, "guest's Bader charge, e": -1.56, "guest's Bader volume, Å³": 8.4, "quanta of the guest's vibrations across the path, meV": [59, 96], "relaxation volume, Å³": 11.5, "strain energy of the fixed cell, eV": 0.08, "atoms around the guest (x y z from it, Å)": "Si 1.20 0.52 1.01; Si -0.57 -1.69 -0.06; Co -1.68 0.67 -0.17; Co 0.81 1.40 -1.43; Co -0.54 -0.82 2.21; Si 1.74 -0.84 -1.53; Co -0.52 -0.80 -2.41; Co 1.78 -1.74 0.85; Si -0.57 2.78 -0.08; Si -1.40 1.39 2.14; Si -1.38 1.40 -2.32; Co 3.04 0.49 -0.15; Si -2.75 -0.83 -1.47; Co -2.68 -1.66 0.78; Co 1.69 2.69 0.77; Co 0.77 -2.91 -1.39; Co 0.78 1.41 3.00"}, "path": {"about": "These hops can be repeated without end, with any steps between forms that differ by under 0.35 Å, which are taken to have no barrier and aren't listed. Energies here are r²SCAN's with the quicker settings, which can be 0.1 eV or more off, over form A, which is the lowest. A form with no energy wasn't fully relaxed in DFT, and its shape may be a learned potential's.", "forms": {"A": {"energy, eV": 0.0, "form": "The guest lies 1.38 Å from the nearest site, which is one of Si.", "guest's nearest atoms' distances, Å": {"Si": [1.7, 1.72], "Co": [1.83, 1.87]}}, "B": {"energy, eV": null, "form": "The guest lies 1.43 Å from the nearest site, which is one of Si.", "guest's nearest atoms' distances, Å": {"Si": [1.69, 1.7], "Co": [1.88, 1.9]}}, "C": {"energy, eV": null, "form": "The guest lies 1.23 Å from the nearest site, which is one of Si.", "guest's nearest atoms' distances, Å": {"Si": [1.66, 1.92], "Co": [1.83, 1.94]}}}, "hops": [{"from": "A", "to": "B", "top, eV": null, "note": "No saddle was shown to join these forms. The path is a learned potential's or a straight one, which DFT checked only by single points."}, {"from": "B", "to": "C", "in which": "the guest moves 1.03 Å", "top, eV": 1.07}, {"from": "C", "to": "A", "in which": "the guest moves 1.07 Å", "top, eV": 1.06}]}, "run_times": ["a perfect crystal, relaxed in r²SCAN in VASP, 4 runs (2 to 8 atoms): 74 to 259 s each on 32 vCPUs (AMD EPYC, Intel Xeon).", "a perfect crystal, relaxed in PBEsol in VASP, 3 runs (2 to 8 atoms): 35 to 140 s each on 32 vCPUs (AMD EPYC, Intel Xeon).", "a perfect crystal, relaxed in RPBE in VASP, 3 runs (2 to 8 atoms): 33 to 172 s each on 32 vCPUs (AMD EPYC, Intel Xeon).", "a perfect crystal, relaxed in r²SCAN+rVV10 in VASP, 3 runs (2 to 8 atoms): 77 to 322 s each on 32 vCPUs (AMD EPYC, Intel Xeon).", "a reference gas, relaxed in r²SCAN in VASP, with its vibrations, 3 runs (2 to 3 atoms): 197 to 478 s each on 16 vCPUs (AMD EPYC).", "a reference gas, relaxed in PBEsol in VASP, with its vibrations, 3 runs (2 to 3 atoms): 195 to 297 s each on 16 vCPUs (AMD EPYC, Intel Xeon).", "a reference gas, relaxed in RPBE in VASP, with its vibrations, 3 runs (2 to 3 atoms): 90 to 297 s each on 16 vCPUs (AMD EPYC, Intel Xeon).", "a reference gas, relaxed in r²SCAN+rVV10 in VASP, with its vibrations, 3 runs (2 to 3 atoms): 550 to 1,077 s each on 16 vCPUs (AMD EPYC).", "single points in r²SCAN and r²SCAN+rVV10 in VASP, with Bader charges by critic2, and r²SCAN's levels on the fine mesh, 6 runs (128 to 129 atoms): 3,190 to 9,191 s each on 32 vCPUs (AMD EPYC, Intel Xeon).", "a PBEsol single point in VASP, on the coarse mesh, 6 runs (128 to 129 atoms): 713 to 963 s each on 16 vCPUs (AMD EPYC, Intel Xeon).", "a RPBE single point in VASP, on the coarse mesh, 6 runs (128 to 129 atoms): 910 to 1,597 s each on 16 vCPUs (AMD EPYC, Intel Xeon).", "a search for forms and paths with the learned potential PET-MAD-S 1.6, which only proposes structures (129 atoms): 1,838 s on 8 vCPUs (AMD EPYC).", "a search for forms and paths with the learned potential PET-OMAD-S 1.0, which only proposes structures (129 atoms): 1,165 s on 8 vCPUs (Intel Xeon).", "the choice of the next runs, with any further paths from the learned potential PET-MAD-S 1.6, 4 runs: 2 to 4 s each on 4 vCPUs (AMD EPYC, Intel Xeon).", "a r²SCAN single point in VASP, to screen a proposed structure, 15 runs (129 atoms): 955 to 2,449 s each on 16 vCPUs (AMD EPYC, Intel Xeon).", "a r²SCAN relaxation in VASP, with the guest's force constants (129 atoms): 2,783 s on 32 vCPUs (AMD EPYC).", "a r²SCAN search for a saddle in VASP, with the guest's force constants and a descent to its ends, 4 runs (129 atoms): 5,795 to 9,874 s each on 32 vCPUs (AMD EPYC, Intel Xeon).", "PBEsol single points in VASP, with and without spin, 2 runs (129 atoms): 2,504 to 3,344 s each on 16 vCPUs (Intel Xeon)."]}